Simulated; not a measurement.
{"formula": "Ba3Zr2S7", "space_group": "Cmmm", "property": "band gap", "method": {"name": "HSE06, without phonons or spin–orbit coupling, but for the values that name the coupling", "program": "dft", "known_error": "In our tests on 150 semiconductors to which it gave 1 to 4 eV, HSE06 missed the measured gap by 0.3 eV on average, and was up to about 1 eV too narrow in ionic ones."}, "notes": ["HSE06's band edges were sought on its k-mesh, at points where the ground state's bands lie at or near their edges, and where its own levels pointed to a narrower gap. So a place that symmetry doesn't fix is usually taken from those bands, and is only rough.", "Coordinates of k are in the reciprocal axes of the conventional cell."], "values": {"band_gap_eV": 1.15, "gap_type": "indirect", "valence_top_at": "near k = (0.5, 0.5, 0.15)", "conduction_bottom_at": "zone-boundary point k = (0, 1, 0)", "least_direct_gap_eV": 1.27, "least_direct_gap_at": "Γ", "band_gap_with_spin_orbit_eV": 1.15}, "measured": ["Measured on Ba3Zr2S7 (P42/mnm): band gap 1.28 eV (single crystal, 295 K, photoluminescence peak)."], "structure": {"cell": {"a": 5.06, "b": 25.276, "c": 4.904}, "sites": [["Ba", "2a", 0, 0, 0], ["Ba", "4i", 0, 0.1823, 0], ["Zr", "4j", 0, 0.3974, 0.5], ["S", "2c", 0.5, 0, 0.5], ["S", "4i", 0, 0.4007, 0], ["S", "4j", 0, 0.0964, 0.5], ["S", "4j", 0, 0.2986, 0.5]], "relaxed_in": "r²SCAN+rVV10", "starting_structure": "a calculated one from the Alexandria database"}, "ground_state": {"method": "r²SCAN+rVV10", "program": "dft", "energy_above_hull_meV_per_atom": 78, "band_gap_eV": 0.68, "magnetic_order": "none"}, "notes_on_the_results": {"notes": ["Spin–orbit coupling doesn't change the gap in r²SCAN on this structure, and so is taken not to change HSE06's.", "The remaining notes are on the crystal's structure and ground state.", "Another structure of this formula, a measured one (COD 2006288) in space group P4_2/mnm, lies 78 meV per atom below the crystal."]}, "run_times": {"this_property": ["HSE06 single point with band energies (12 atoms, 60 k-points, bands at 5 k-points): 32 s on 16 vCPUs (Intel Xeon).", "r²SCAN single point, 2 runs (12 atoms): 13 s (30 k-points) and 26 s (128 k-points) on 4 vCPUs (Intel Xeon).", "r²SCAN single point with band energies (12 atoms, 80 k-points, bands at 100 k-points): 19 s on 16 vCPUs (Intel Xeon).", "r²SCAN single point with band energies (12 atoms, 80 k-points, bands at 18 k-points): 8 s on 4 vCPUs (AMD EPYC).", "r²SCAN+SOC single point with band energies (12 atoms, 60 k-points, with a search for the band edges over many further k-points): 18 s on 16 vCPUs (Intel Xeon).", "Together these used 22 vCPU-minutes.", "Of these, the runs added for a study of the band edges with spin–orbit coupling (methods run: r²SCAN, r²SCAN+SOC) used 13 vCPU-minutes.", "A calculation may also rest on runs that weren't added for it."]}}